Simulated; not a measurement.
{"formula": "CaV2O6", "space_group": "C222", "property": "phonon spectrum", "method": {"name": "harmonic phonons by finite displacements in r²SCAN", "program": "Our DFT code for the forces and phonopy 4.13 for the dynamical matrices, with our own scripts for the force constants, their interpolation and the sums", "known_error": "In our tests of r²SCAN, 11 of 136 crystals with a measured structure had an imaginary mode, and in 7 crystals whose lowest mode was at 20i to 73i cm⁻¹, VASP's lay within 9 cm⁻¹ of it. Those tests had phonopy's usual interpolation, and not this one, which hasn't been tested against measurement. It's least sure for the softest sound waves, which it can make too stiff or too soft, above all in layers, chains or molecules."}, "notes": ["The force constants are from frozen waves at 6 distinct wavevectors, on a superlattice that is at least 14 Å across.", "The LO–TO splitting is from Born charges and ε∞ found by perturbation theory in our DFT code with r²SCAN.", "The optical frequencies at Γ are without the shift of the longitudinal modes.", "The zone's boundary is listed only where a wave doubles the cell.", "A negative frequency is an imaginary one.", "Wavevectors q are in the reciprocal axes of the conventional cell. After ≡ comes the shortest equivalent one.", "The remaining notes are on the crystal's structure and ground state.", "In our tests on thirteen oxides of pentavalent V, the gap in r²SCAN was from 13% narrower than the measured one to 30% wider, and more often wider."], "caution": "Some of these results are doubtful; see the notes after them.", "values": {"has_imaginary_modes": true, "most_imaginary_frequency_cm-1": -17, "most_imaginary_at": "q = (1, 0, 0) ≡ (0, 1, 0)", "highest_frequency_cm-1": 1040, "optical_frequencies_at_gamma_cm-1": [49, 60, 79, 90, 91, 100, 106, 106, 115, 118, 120, 127, 131, 137, 146, 149, 161, 171, 172, 175, 176, 189, 195, 205, 207, 211, 212, 222, 229, 250, 258, 262, 273, 278, 282, 286, 294, 299, 309, 312, 317, 320, 324, 330, 330, 337, 351, 364, 364, 377, 383, 385, 395, 398, 452, 479, 518, 526, 528, 543, 692, 694, 817, 838, 840, 859, 902, 912, 913, 935, 946, 952, 956, 971, 978, 979, 981, 983], "highest_longitudinal_frequency_at_gamma_cm-1": 1040, "frequencies_at_zone_boundary_cm-1": {"q = (1, 0, 0) ≡ (0, 1, 0)": [-17, 49, 51, 71, 74, 79, 80, 81, 82, 98, 103, 105, 111, 129, 132, 134, 143, 149, 158, 163, 169, 169, 173, 182, 195, 204, 207, 209, 209, 230, 234, 243, 243, 245, 246, 272, 276, 283, 292, 292, 292, 294, 314, 324, 325, 333, 335, 339, 352, 352, 358, 371, 373, 382, 394, 399, 403, 454, 469, 487, 492, 554, 566, 745, 780, 790, 798, 868, 891, 906, 916, 920, 926, 948, 950, 951, 971, 977, 992, 996, 1012], "q = (0, 0, 1/2)": [26, 29, 54, 56, 63, 68, 71, 73, 79, 96, 104, 108, 117, 132, 141, 141, 146, 153, 154, 154, 160, 174, 175, 184, 197, 212, 214, 217, 218, 222, 225, 238, 244, 248, 249, 270, 279, 287, 290, 293, 297, 309, 310, 319, 324, 325, 326, 335, 342, 348, 353, 359, 365, 393, 398, 401, 401, 463, 476, 521, 525, 532, 540, 692, 693, 819, 840, 858, 897, 918, 919, 929, 935, 940, 945, 976, 977, 978, 980, 983, 994], "q = (1/2, 1/2, 0)": [34, 44, 59, 70, 73, 81, 96, 97, 105, 115, 118, 126, 127, 131, 133, 134, 145, 148, 159, 163, 178, 183, 184, 185, 193, 195, 204, 205, 214, 215, 223, 223, 231, 241, 252, 257, 272, 283, 284, 288, 291, 295, 305, 314, 317, 330, 330, 339, 348, 360, 370, 375, 377, 385, 388, 397, 402, 458, 481, 482, 533, 537, 556, 694, 755, 788, 820, 854, 892, 897, 912, 938, 948, 949, 961, 965, 969, 976, 982, 994, 1024], "q = (1, 0, 1/2) ≡ (0, 1, 1/2)": [37, 49, 54, 60, 75, 85, 87, 88, 99, 104, 107, 115, 118, 124, 129, 129, 139, 142, 157, 158, 162, 175, 176, 177, 184, 197, 209, 210, 210, 222, 231, 233, 238, 245, 261, 273, 275, 279, 286, 289, 293, 307, 314, 330, 332, 332, 334, 341, 343, 349, 359, 365, 369, 390, 390, 397, 403, 463, 475, 482, 485, 561, 563, 750, 776, 780, 793, 868, 899, 903, 914, 926, 928, 946, 952, 952, 969, 983, 983, 985, 1014], "q = (1/2, 1/2, 1/2)": [57, 57, 69, 71, 80, 86, 89, 90, 108, 110, 112, 115, 118, 136, 138, 143, 150, 151, 161, 164, 173, 174, 177, 182, 185, 193, 208, 209, 216, 217, 231, 232, 235, 237, 252, 256, 261, 277, 278, 280, 295, 301, 301, 312, 315, 328, 332, 337, 349, 355, 360, 374, 381, 384, 396, 402, 405, 461, 477, 485, 530, 536, 558, 694, 744, 784, 850, 856, 894, 897, 916, 934, 951, 951, 958, 963, 970, 978, 985, 993, 1004]}, "dispersion_cm-1": {"(ζ, 0, 0)": {"ζ = 0": [0, 0, 0, 49, 60, 79, 90, 92, 100, 106, 106, 115, 118, 127, 128, 136, 137, 146, 149, 161, 172, 175, 176, 177, 189, 195, 205, 207, 211, 212, 224, 240, 250, 258, 273, 278, 279, 284, 286, 298, 299, 309, 312, 317, 320, 326, 330, 330, 337, 351, 364, 371, 377, 383, 395, 396, 398, 452, 479, 518, 526, 529, 543, 692, 718, 817, 838, 840, 867, 904, 913, 935, 946, 952, 956, 971, 973, 978, 979, 983, 1040], "ζ = 1/2*": [23, 47, 53, 70, 75, 81, 91, 96, 98, 107, 116, 120, 129, 136, 136, 142, 153, 156, 163, 168, 172, 179, 184, 187, 188, 191, 198, 209, 212, 221, 221, 223, 225, 245, 250, 260, 272, 283, 287, 289, 289, 292, 310, 315, 319, 325, 331, 342, 346, 361, 370, 373, 381, 384, 391, 398, 401, 450, 478, 490, 523, 549, 553, 711, 734, 802, 809, 866, 878, 901, 912, 939, 944, 951, 959, 967, 974, 975, 979, 994, 1026], "ζ = 1": [-17, 49, 51, 71, 74, 79, 80, 81, 82, 98, 103, 105, 111, 129, 132, 134, 143, 149, 158, 163, 169, 169, 173, 182, 195, 204, 207, 209, 209, 230, 234, 243, 243, 245, 246, 272, 276, 283, 292, 292, 292, 294, 314, 324, 325, 333, 335, 339, 352, 352, 358, 371, 373, 382, 394, 399, 403, 454, 469, 487, 492, 554, 566, 745, 780, 790, 798, 868, 891, 906, 916, 920, 926, 948, 950, 951, 971, 977, 992, 996, 1012]}, "(0, ζ, 0)": {"ζ = 0": [0, 0, 0, 49, 60, 80, 90, 91, 100, 106, 106, 118, 120, 120, 131, 137, 138, 146, 149, 161, 171, 173, 175, 189, 195, 196, 205, 207, 211, 212, 222, 229, 255, 258, 262, 273, 279, 282, 290, 293, 299, 309, 312, 317, 320, 324, 330, 337, 337, 358, 364, 364, 377, 383, 385, 395, 399, 452, 479, 524, 526, 528, 543, 694, 781, 817, 838, 850, 859, 902, 912, 935, 946, 952, 956, 957, 971, 979, 981, 983, 1010], "ζ = 1/2*": [26, 30, 46, 57, 65, 71, 78, 87, 97, 98, 111, 113, 118, 126, 130, 140, 141, 150, 158, 159, 162, 164, 173, 186, 195, 200, 207, 208, 209, 222, 227, 237, 248, 254, 256, 274, 276, 281, 288, 293, 299, 301, 315, 322, 322, 328, 330, 331, 349, 358, 361, 367, 378, 383, 387, 391, 406, 453, 476, 501, 503, 547, 558, 715, 784, 808, 810, 860, 876, 906, 909, 932, 937, 948, 953, 955, 972, 977, 987, 990, 1011], "ζ = 1": [-17, 49, 51, 71, 74, 79, 80, 81, 82, 98, 103, 105, 111, 129, 132, 134, 143, 149, 158, 163, 169, 169, 173, 182, 195, 204, 207, 209, 209, 230, 234, 243, 243, 245, 246, 272, 276, 283, 292, 292, 292, 294, 314, 324, 325, 333, 335, 339, 352, 352, 358, 371, 373, 382, 394, 399, 403, 454, 469, 487, 492, 554, 566, 745, 780, 790, 798, 868, 891, 906, 916, 920, 926, 948, 950, 951, 971, 977, 992, 996, 1012]}, "(0, 0, ζ)": {"ζ = 0": [0, 0, 0, 49, 60, 79, 90, 91, 101, 106, 106, 115, 118, 120, 127, 131, 137, 146, 149, 161, 171, 172, 176, 177, 189, 205, 207, 210, 211, 222, 229, 235, 250, 259, 262, 273, 282, 282, 286, 293, 303, 312, 313, 317, 320, 324, 330, 330, 337, 351, 364, 365, 377, 385, 395, 398, 398, 454, 479, 518, 528, 530, 543, 692, 694, 817, 840, 859, 902, 912, 913, 920, 935, 952, 955, 971, 976, 978, 981, 983, 997], "ζ = 1/4*": [19, 23, 50, 54, 55, 70, 84, 86, 87, 92, 103, 111, 120, 127, 130, 140, 145, 148, 150, 158, 161, 174, 179, 187, 187, 209, 209, 210, 213, 227, 228, 235, 247, 253, 257, 271, 278, 285, 291, 294, 300, 307, 314, 316, 321, 322, 332, 333, 337, 351, 358, 362, 371, 389, 394, 400, 401, 458, 478, 519, 526, 531, 542, 692, 694, 818, 840, 858, 899, 917, 918, 919, 937, 947, 950, 974, 977, 978, 980, 982, 996], "ζ = 1/2": [26, 29, 54, 56, 63, 68, 71, 73, 79, 96, 104, 108, 117, 132, 141, 141, 146, 153, 154, 154, 160, 174, 175, 184, 197, 212, 214, 217, 218, 222, 225, 238, 244, 248, 249, 270, 279, 287, 290, 293, 297, 309, 310, 319, 324, 325, 326, 335, 342, 348, 353, 359, 365, 393, 398, 401, 401, 463, 476, 521, 525, 532, 540, 692, 693, 819, 840, 858, 897, 918, 919, 929, 935, 940, 945, 976, 977, 978, 980, 983, 994]}}, "density_of_states": {"bin_width_cm-1": 100, "percent_of_modes": [11, 21, 20, 18, 5, 4, 1, 3, 4, 13, 1], "percent_imaginary": "<0.1"}, "mean_frequency_cm-1": null, "zero_point_energy_meV_per_atom": null, "vibrational_entropy_J_per_K_mol_atoms": null, "isochoric_heat_capacity_J_per_K_mol_atoms": null}, "measured": ["Measured on CaV2O6 (C2/m): highest zone-centre phonon 958 cm⁻¹ (powder, Raman spectroscopy)."], "structure": {"cell": {"a": 7.894, "b": 12.336, "c": 7.554}, "sites": [["Ca", "2a", 0, 0, 0], ["Ca", "4h", 0, 0.2094, 0.5], ["V", "4k", 0.25, 0.25, 0.9174], ["V", "8l", 0.197, 0.4356, 0.2547], ["O", "4j", 0, 0.5, 0.2295], ["O", "8l", 0.0798, 0.2561, 0.7929], ["O", "8l", 0.1575, 0.0284, 0.7213], ["O", "8l", 0.2059, 0.352, 0.4263], ["O", "8l", 0.2315, 0.1304, 0.0548]], "relaxed_in": "r²SCAN", "starting_structure": "a guess, made by putting other elements into another crystal's structure, and relaxing or resizing it with learned potentials"}, "ground_state": {"method": "r²SCAN", "program": "our DFT code", "energy_above_hull_meV_per_atom": 40, "magnetic_order": "none"}, "notes_on_the_results": {"notes": ["For the interpolation, each force constant, apart from the dipoles' part, which is summed by Ewald's method, is shared among its pair's periodic images, with weights that fall as the seventh power of their distance, and the shares are then adjusted to meet Born and Huang's conditions of rotational invariance and zero stress. That leaves the modes at the superlattice's own wavevectors as they were calculated.", "There are imaginary modes at 1 of the 6 wavevectors that were calculated. The lowest calculated mode is 17i cm⁻¹ at the zone-boundary point q = (1, 0, 0) ≡ (0, 1, 0). It has 43% of its kinetic energy on O, 41% on V and 17% on Ca. So the crystal would probably distort at 0 K, unless zero-point motion prevents it. Heat can make such a structure stable, which harmonic phonons can't show.", "The sums over the modes don't count as values, since they need every mode to be real. With every imaginary mode taken as a real one of the same size, the sums over the zone give a mean frequency of 394 cm⁻¹, a zero-point energy of 73.3 meV per atom, and at 298 K an entropy of 21.1 and a heat capacity of 18.3 J/(K·mol of atoms). The lowest gap in the spectrum runs from 409 to 450 cm⁻¹.", "The dispersion's lines are in the reciprocal axes of the conventional cell, and run from Γ up to the wave that doubles the primitive cell. A point with * is interpolated, which is least sure for the lowest branches, and can make a real mode imaginary, or an imaginary one real. At ζ = 0 the longitudinal modes have their shift for that direction.", "The remaining notes are on the crystal's structure and ground state.", "The crystal lies 40 meV per atom above another structure of this formula, one from the Materials Project in space group C2/m."]}, "run_times": {"this_property": ["Our DFT code, r²SCAN single point (27 atoms, 4×4×4 k-mesh): 42 s on 4 vCPUs (Intel Xeon).", "Our DFT code, r²SCAN single point, 190 runs: from 8 s (27 atoms, 4×4×4 k-mesh) to 85 s (54 atoms, 32 k-points) on 16 vCPUs, summing to 2.1 h.", "Our DFT code, r²SCAN DFPT permittivity and Born charges with their ground state (27 atoms, 48 k-points, further k-points of its own for the field's response): 34 s on 16 vCPUs (Intel Xeon).", "phonopy, phonon spectrum and thermal properties from given force constants (27 atoms): 8 s on 4 vCPUs (AMD EPYC).", "phonopy, phonon spectrum and thermal properties from given force constants (27 atoms): 39 s on 1 vCPU (Intel Xeon).", "phonopy, phonon density of states from given force constants (27 atoms): 7 s on 1 vCPU (Intel Xeon).", "phonopy, phonon dispersion from given force constants (27 atoms): 1 s on 1 vCPU (Intel Xeon).", "Together these used 34 vCPU-hours."]}}